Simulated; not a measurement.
{"material": "amorphous Al₅₈Mg₄₂ oxide", "family": "amorphous high-κ oxides", "design": {"base": "Al", "second": "Mg", "second_percent": 42, "third": null, "third_percent": 0, "fourth": null, "fourth_percent": 0, "nitrogen": 0}, "nominal_atomic_percent": {"Al": 25.33, "Mg": 18.34, "O": 56.33}, "method": "One cell of this glass, which learned potentials quenched from the melt and DFT then relaxed. One cell's values scatter about the glass's. Springs kept the hot anions from pairing. So fast a quench leaves more disorder than a real glass has, and the composition may really crystallise or unmix. VASP then calculated the cells in r²SCAN+rVV10 at one k-point, without spin. A cell counts as relaxed if no force is over 0.15 eV/Å. A learned potential proposes how the ions follow a strain or a field, and directions in which it slides are pinned. That can leave one cell's modulus a fifth too high. The moduli are Voigt's averages, an upper bound. Neighbours are counted within 1.32 times the cation's usual distance to its three nearest anions, and their means are over the cations. The mean bond length averages each kind of bond's median. The formation energy is from the elements' crystals and molecules, whose runs had their own cutoff and k-meshes, with no correction. The electrons' responses are plain r²SCAN's. The spectrum is of independent electrons on a finer mesh, with the empty bands raised by HSE06's shift. Tauc's line is fitted where α is 30,000 to 200,000 per cm, and no gap is given where it ends well below the cells' lowest transitions. The index is at 633 nm, from ε∞ in a finite field, with that spectrum's dispersion.", "check_against_measurements": {"summary": "Against measurements on dense films and bulk glasses of oxides and oxynitrides, this method's mean error, and its root-mean-square error in a change, were: density 1% low and 5% (45 cases); Young's modulus 18% low and 21% (29 cases); index 1% high and 3% (34 cases); dielectric constant κ 3% low and 37% (76 cases); Tauc gap 13% low and 23% (31 cases, and 1 with no value). Over amorphous materials of all sorts, they were 1% high and 2% for 50 bond lengths, and 1% high and 13% for 53 coordination numbers. No formation energy or thermal conductivity was compared.", "properties": {"density": {"bar": "met", "least_change_taken_as_resolved": "12%"}, "Young's modulus": {"bar": "missed, with an error in a change of 21% (23% among films), against a bar of 11% and 64% for predicting no change", "least_change_taken_as_resolved": "26%"}, "refractive index": {"bar": "missed, with an error in a change of 4.1% among films, against a bar of 3.5% and 19% for predicting no change", "least_change_taken_as_resolved": "7%"}, "dielectric constant κ": {"bar": "missed, with an error in a change of 37% (45% among films), against a bar of 15% and 90% for predicting no change", "least_change_taken_as_resolved": "57%"}, "Tauc gap": {"bar": "missed, with an error in a change of 23%, against a bar of 9% and 39% for predicting no change", "least_change_taken_as_resolved": "26%"}, "mean bond length": {"bar": "missed, with an error in a change of 2.7% among films, against a bar of 2% and 22% for predicting no change", "least_change_taken_as_resolved": "4%"}, "mean coordination number": {"bar": "missed, with an error in a change of 13% (15% among films), against a bar of 10% and 69% for predicting no change", "least_change_taken_as_resolved": "17%"}}}, "atoms_in_the_cell": {"Al": 26, "Mg": 19, "O": 58}, "density_g_per_cm3": 3.028, "youngs_modulus_gpa": 135.67, "mean_coordination": 4.578, "mean_bond_length_angstrom": 1.897, "formation_energy_ev_per_atom": -3.116, "static_dielectric_constant": 8.509, "refractive_index": 1.665, "tauc_gap_ev": 4.991, "bulk_modulus_gpa": 112.583, "shear_modulus_gpa": 52.215, "electronic_dielectric_constant": 2.725, "hse06_gap_between_levels_at_gamma_ev": 5.169, "failures": [], "structure_from_the_learned_potential": {"cubic_cell_side_angstrom": 10.476, "positions_angstrom": {"Al": [[0.029, 6.679, 4.941], [4.747, 7.333, 4.401], [1.117, 7.545, 8.023], [8.437, 6.062, 8.836], [1.776, 7.945, 0.799], [9.536, 8.377, 10.046], [4.061, 7.425, 9.461], [7.349, 5.6, 5.582], [5.288, 1.019, 9.919], [1.739, 2.827, 10.199], [9.8, 1.969, 7.101], [1.901, 1.27, 5.936], [7.156, 8.745, 3.0], [3.319, 4.855, 8.16], [0.058, 0.567, 1.021], [6.336, 2.743, 4.745], [8.381, 5.922, 2.984], [3.457, 5.004, 0.758], [3.953, 9.564, 7.43], [4.7, 0.477, 5.138], [0.445, 1.082, 3.664], [7.724, 0.523, 0.596], [6.572, 8.639, 5.976], [0.531, 3.686, 5.006], [5.31, 4.739, 3.018], [4.858, 8.942, 1.487]], "Mg": [[7.322, 0.721, 7.588], [6.535, 8.62, 9.116], [6.154, 3.777, 10.461], [8.319, 0.58, 4.432], [5.68, 1.243, 2.372], [4.1, 2.361, 7.637], [10.048, 8.665, 2.363], [7.114, 3.787, 7.806], [0.621, 4.641, 8.142], [8.779, 2.935, 2.574], [2.735, 10.392, 2.03], [3.002, 5.523, 5.614], [0.192, 5.467, 0.803], [1.482, 10.388, 8.721], [9.072, 3.085, 9.966], [3.03, 2.516, 3.084], [2.395, 6.827, 3.192], [1.683, 8.757, 5.37], [9.418, 9.231, 6.962]], "O": [[9.668, 0.066, 2.994], [5.117, 4.799, 1.306], [9.007, 0.628, 6.27], [5.59, 2.673, 8.859], [6.803, 0.095, 9.523], [1.996, 2.69, 4.864], [3.526, 0.944, 6.343], [0.016, 7.423, 0.733], [6.163, 6.996, 5.439], [4.102, 5.751, 3.754], [6.404, 1.95, 0.712], [0.351, 3.936, 10.033], [7.695, 5.768, 7.31], [7.469, 9.139, 7.351], [2.337, 7.864, 9.595], [0.188, 7.75, 6.333], [10.214, 6.292, 8.703], [3.112, 7.518, 4.992], [5.256, 7.984, 0.119], [9.08, 1.799, 0.959], [8.342, 7.598, 2.514], [8.053, 7.55, 9.655], [7.798, 4.571, 9.651], [2.139, 6.063, 1.332], [4.109, 4.299, 6.744], [2.55, 3.356, 8.694], [9.996, 2.559, 4.086], [5.478, 8.197, 3.043], [8.504, 2.276, 8.248], [4.946, 3.128, 3.636], [10.349, 3.606, 6.632], [2.254, 9.09, 7.296], [8.917, 6.001, 4.724], [0.675, 7.735, 3.696], [4.1, 0.654, 3.517], [3.959, 5.625, 9.599], [6.985, 3.888, 5.83], [6.803, 10.036, 1.866], [4.942, 9.356, 5.824], [2.827, 3.377, 1.031], [1.459, 1.432, 2.307], [9.157, 9.88, 0.417], [7.306, 1.981, 3.494], [4.421, 0.174, 0.925], [6.886, 5.202, 3.542], [7.481, 9.308, 4.616], [3.169, 8.384, 1.933], [6.083, 1.347, 5.819], [0.008, 8.97, 8.658], [1.277, 0.083, 4.83], [4.822, 8.147, 8.079], [1.163, 5.308, 4.74], [4.102, 0.395, 8.682], [1.061, 1.222, 10.13], [1.113, 9.579, 1.238], [2.079, 5.96, 7.521], [9.288, 4.786, 2.046], [0.917, 1.259, 7.363]]}}, "structure_relaxed_by_dft": {"cubic_cell_side_angstrom": 10.467, "positions_angstrom": {"Al": [[0.028, 6.676, 4.936], [4.734, 7.327, 4.394], [1.121, 7.538, 8.015], [8.438, 6.061, 8.823], [1.772, 7.939, 0.801], [9.524, 8.369, 10.041], [4.056, 7.416, 9.451], [7.34, 5.589, 5.576], [5.302, 1.033, 9.91], [1.746, 2.819, 10.187], [9.779, 1.978, 7.094], [1.893, 1.281, 5.931], [7.147, 8.739, 3.001], [3.334, 4.841, 8.141], [0.068, 0.57, 1.016], [6.325, 2.744, 4.746], [8.372, 5.917, 2.979], [3.459, 4.995, 0.752], [3.95, 9.553, 7.419], [4.683, 0.471, 5.131], [0.426, 1.071, 3.658], [7.725, 0.523, 0.607], [6.556, 8.616, 5.98], [0.523, 3.689, 5.0], [5.304, 4.732, 3.006], [4.854, 8.945, 1.489]], "Mg": [[7.312, 0.722, 7.584], [6.527, 8.615, 9.113], [6.168, 3.779, 10.455], [8.301, 0.572, 4.437], [5.674, 1.252, 2.372], [4.124, 2.341, 7.616], [10.035, 8.659, 2.357], [7.113, 3.794, 7.804], [0.633, 4.637, 8.135], [8.759, 2.935, 2.581], [2.729, 10.386, 2.027], [3.006, 5.505, 5.598], [0.194, 5.46, 0.807], [1.451, 10.376, 8.697], [9.073, 3.081, 9.963], [3.014, 2.514, 3.086], [2.39, 6.822, 3.188], [1.682, 8.752, 5.364], [9.398, 9.219, 6.951]], "O": [[9.64, 0.053, 3.007], [5.118, 4.79, 1.295], [8.982, 0.631, 6.272], [5.59, 2.687, 8.86], [6.815, 0.102, 9.523], [1.996, 2.703, 4.865], [3.509, 0.926, 6.336], [0.017, 7.414, 0.734], [6.147, 6.975, 5.432], [4.092, 5.745, 3.734], [6.42, 1.957, 0.721], [0.362, 3.93, 10.024], [7.678, 5.774, 7.305], [7.451, 9.133, 7.351], [2.331, 7.854, 9.584], [0.189, 7.744, 6.328], [10.217, 6.284, 8.693], [3.104, 7.506, 4.993], [5.248, 7.984, 0.117], [9.082, 1.798, 0.968], [8.329, 7.592, 2.508], [8.045, 7.546, 9.643], [7.808, 4.57, 9.646], [2.143, 6.058, 1.324], [4.117, 4.276, 6.721], [2.562, 3.347, 8.684], [9.985, 2.555, 4.084], [5.469, 8.194, 3.043], [8.494, 2.278, 8.251], [4.939, 3.124, 3.628], [10.334, 3.612, 6.627], [2.245, 9.081, 7.295], [8.903, 6.007, 4.721], [0.673, 7.729, 3.687], [4.083, 0.655, 3.507], [3.954, 5.621, 9.585], [7.007, 3.873, 5.829], [6.794, 10.03, 1.87], [4.934, 9.344, 5.82], [2.824, 3.37, 1.036], [1.44, 1.429, 2.3], [9.155, 9.872, 0.425], [7.292, 1.971, 3.499], [4.42, 0.189, 0.917], [6.882, 5.183, 3.538], [7.468, 9.291, 4.623], [3.167, 8.381, 1.933], [6.053, 1.354, 5.825], [10.463, 8.961, 8.647], [1.275, 0.089, 4.824], [4.817, 8.13, 8.063], [1.16, 5.306, 4.728], [4.159, 0.395, 8.652], [1.064, 1.216, 10.113], [1.11, 9.569, 1.242], [2.089, 5.952, 7.51], [9.29, 4.776, 2.053], [0.901, 1.265, 7.352]]}}, "run_times": ["melt and quench on the learned potential PET-MAD-S 1.6 (with VASP's single points, to correct its pressure), 6 runs (101 to 103 atoms): 3,414 to 12,159 s each on 4 vCPUs (AMD EPYC, Intel Xeon).", "r²SCAN+rVV10 relaxation in VASP, 6 runs (101 to 103 atoms): 206 to 512 s each on 16 vCPUs (AMD EPYC, Intel Xeon).", "r²SCAN response to a field in VASP, 4 runs (101 to 103 atoms): 455 to 1,025 s each on 16 vCPUs (AMD EPYC, Intel Xeon).", "r²SCAN+rVV10 force constants in VASP, 4 runs (101 to 103 atoms): 420 to 1,118 s each on 16 vCPUs (AMD EPYC, Intel Xeon).", "r²SCAN+rVV10 elastic constants in VASP, 6 runs (101 to 103 atoms): 484 to 948 s each on 16 vCPUs (AMD EPYC, Intel Xeon).", "HSE06 levels in VASP, 4 runs (101 to 103 atoms): 84 to 243 s each on 16 vCPUs (AMD EPYC, Intel Xeon).", "r²SCAN optical spectrum in VASP, 4 runs (101 to 103 atoms): 249 to 427 s each on 16 vCPUs (AMD EPYC, Intel Xeon)."]}